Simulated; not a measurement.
{"formula": "Cu2CoSnS4", "space_group": "I-42m", "property": "relaxed structure and ground state", "method": {"name": "r²SCAN", "program": "dft", "spin_orbit_shift_from": {"band gap": "r²SCAN+SOC", "formation energy": "r²SCAN+SOC"}, "in_general": "The crystal is relaxed with density functional theory in a plane-wave PAW code, using r²SCAN, a meta-GGA functional, with spin. DFT starts from a learned potential's guess (PET-MAD or PET-OMat) where that lies near the starting structure, and from the starting structure too where the guess goes far. A few collinear magnetic orders are tried wherever a moment survives, and the relaxation keeps the starting symmetry unless such an order lowers it. All this is at 0 K, for perfectly ordered crystals, without zero-point energy, spin–orbit coupling, a Hubbard U or long-range dispersion forces."}, "values": {"volume_Å3_per_atom": 19.39, "density_g_per_cm3": 4.63, "formation_energy_eV_per_atom": -0.467, "cohesive_energy_eV_per_atom": 3.92, "band_gap_eV": 0.69, "least_direct_gap_eV": 0.78, "formation_energy_with_spin_orbit_eV_per_atom": -0.465, "band_gap_with_spin_orbit_eV": 0.69, "magnetic_order": "antiferromagnetic", "net_spin_moment_μB_per_formula_unit": 0.0, "largest_atomic_spin_moment_μB": 2.25}, "structure": {"cell": {"a": 5.382, "c": 10.712}, "sites": [["Cu", "4d", 0, 0.5, 0.25], ["Co", "2a", 0, 0, 0], ["Sn", "2b", 0, 0, 0.5], ["S", "8i", 0.2369, 0.2369, 0.1315]], "relaxed_in": "r²SCAN", "starting_structure": "a measured one from the Crystallography Open Database", "before_relaxation": {"space_group": "I-42m", "cell": {"a": 5.396, "c": 10.789}, "sites": [["Cu", "4d", 0, 0.5, 0.25], ["Co", "2a", 0, 0, 0], ["Sn", "2b", 0, 0, 0.5], ["S", "8i", 0.2421, 0.2421, 0.1332]]}}, "measured": ["Measured at an unlisted temperature: a = 5.396 Å and c = 10.789 Å (Gulay et al., Journal of Alloys and Compounds 377, 306, 2004; COD 1533607). The relaxed volume is 1.2% smaller. In the measured cell, the relaxed fractional coordinates put every atom within 0.05 Å of its measured place."], "notes_on_the_results": {"notes": ["Relaxed Cu₂CoSnS₄: space group I-42m, 8 atoms in the primitive cell, 19.39 Å³ per atom, 4.63 g/cm³", "Neighbours: Cu has 4 S at 2.29 Å [CuS₄ tetrahedron]. Co has 4 S at 2.29 Å [CoS₄ tetrahedron, angles 104 to 112°]. Sn has 4 S at 2.45 Å [SnS₄ tetrahedron]. S has 1 Co at 2.29 Å, 2 Cu at 2.29 Å and 1 Sn at 2.45 Å. The shortest Cu–Co distance is 3.80 Å, Cu–Sn 3.80 Å, Cu–Cu 3.81 Å and Co–Sn 3.81 Å.", "Formation energy: −0.467 eV per atom, from fcc Cu (space group Fm-3m), ferromagnetic fcc Co (space group Fm-3m, lower in r²SCAN than its usual form), grey Sn (space group Fd-3m) and orthorhombic S₈ (space group Fddd).", "Magnetism: antiferromagnetic, with no net moment. Spins are opposed in half of the Co–Co pairs at 5.38 Å and in half at 6.57 Å. The spins form alternating (101) layers, 4.8 Å apart. The moments within atomic spheres, whose radii are about 0.4 of each atom's shortest bond and so grow with it, are Cu ±0.04, Co ±2.25, S ±0.05 μB.", "This is the lowest state found from five collinear starts. On the structure relaxed from parallel spins, rougher runs with fewer k-points give the states these energies in meV per Co, by the share of Co–Co pairs that are opposed: this order (half at 5.38 Å and half at 6.57 Å), −29; none at 5.38 Å and all at 6.57 Å, −19.0; all at 5.38 Å and half at 6.57 Å, −15.9; parallel, 0. With the full k-points, and relaxed only where that promised a gain, this state lies 27 meV per Co below parallel spins. Relaxing this order promised next to no gain, so its structure is the one to which the parallel start relaxed. The list leaves out the state without moments, which lies at +1487.", "Band gap (r²SCAN): 0.69 eV, indirect. The least direct gap is 0.78 eV. That is in the zone of the magnetic cell, which is twice as large as the crystal's primitive cell and folds its bands.", "Band gap in r²SCAN, with spin–orbit coupling: 0.69 eV, against 0.69 eV without it.", "Spin moments in μB with the coupling (and without it, on the same k-mesh), given without their signs, and started from the ground state's own along c: Co 2.24 (2.25). Orbital moments aren't counted.", "In r²SCAN the coupling raises the formation energy by 0.002 eV per atom, to −0.465."]}, "run_times": {"this_calculation": ["r²SCAN single point, 9 runs: from 4 s (8 atoms, 75 k-points, light settings) to 21 s (16 atoms, 64 k-points, spin-polarised, light settings) on 4 vCPUs (AMD EPYC), summing to 1.8 min.", "r²SCAN single point, 3 runs (16 atoms, spin-polarised): from 15 s (128 k-points) to 24 s (60 k-points) on 16 vCPUs, summing to 61 s.", "r²SCAN relaxation (8 atoms, 147 k-points, spin-polarised, 5 steps): 21 s on 4 vCPUs (AMD EPYC).", "r²SCAN single point with band energies, 2 runs (16 atoms, 128 k-points, spin-polarised): 25 s (bands at 41 k-points) and 54 s (bands at 143 k-points) on 16 vCPUs (AMD EPYC).", "r²SCAN+SOC single point with band energies (16 atoms, 60 k-points, bands at 10 k-points): 97 s on 16 vCPUs (AMD EPYC).", "Together these used 72 vCPU-minutes."]}}